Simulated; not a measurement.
{"formula": "Pt7AlSi2", "space_group": "I4/mmm", "property": "electric field gradients and quadrupole couplings", "method": {"name": "r²SCAN", "program": "dft", "known_error": "These runs use's own PAW data, which differ from the ground state's."}, "notes": ["The gradients are for atoms at rest. Vzz is the tensor's principal value of largest size. A coupling is the size of eQVzz/h, for the isotope's tabulated quadrupole moment Q (Stone, IAEA, INDC(NDS)-0833, 2021). A site's number counts its element's sites in the structure's order.", "Spin–orbit coupling is left out, which can move the gradients at and beside Pt. In our tests it moved some heavy elements' by next to nothing, and Bi's in Bi₂Se₃ by over half."], "caution": "Some of these results are doubtful; see the notes after them.", "structure": {"cell": {"a": 3.955, "c": 19.4}, "sites": [["Pt", "2a", 0, 0, 0], ["Pt", "4d", 0, 0.5, 0.25], ["Pt", "8g", 0, 0.5, 0.1009], ["Al", "2b", 0, 0, 0.5], ["Si", "4e", 0, 0, 0.1734]], "relaxed_in": "r²SCAN", "starting_structure": "a guess, made by putting other elements into another crystal's structure, and relaxing or resizing it with learned potentials"}, "values": {"sites": {"Pt1": {"Vzz_1e21_V_per_m2": -8.51, "asymmetry": 0.0, "Vzz_axis": "along c"}, "Pt2": {"Vzz_1e21_V_per_m2": 3.19, "asymmetry": 0.0, "Vzz_axis": "along c"}, "Pt3": {"Vzz_1e21_V_per_m2": -10.5, "asymmetry": 0.38, "Vzz_axis": "at right angles to c"}, "Al": {"Vzz_1e21_V_per_m2": -0.1, "asymmetry": 0.0, "isotope": "27Al", "quadrupole_coupling_size_MHz": 0.371, "highest_NQR_line_MHz": 0.111}, "Si": {"Vzz_1e21_V_per_m2": 0.41, "asymmetry": 0.0}}}, "ground_state": {"method": "r²SCAN", "program": "dft", "energy_above_hull_meV_per_atom": 10, "magnetic_order": "none"}, "notes_on_the_results": {"notes": ["By Löwdin's projections in the DFT code, Pt1's d orbitals hold 9.09 electrons, and dxy + dx²−y² − (dxz + dyz)/2 − dz² is +0.02, with z along the axis of Vzz; Pt2's d orbitals hold 9.00 electrons, and dxy + dx²−y² − (dxz + dyz)/2 − dz² is −0.01, with z along the axis of Vzz; Pt3's d orbitals hold 9.01 electrons, and dxy + dx²−y² − (dxz + dyz)/2 − dz² is +0.11, with z along the axis of Vzz. These counts move charge from anions to cations, so they compare only between sites with like neighbours, and to about 0.03 electron. A positive imbalance makes Vzz more positive, but uneven p orbitals, which aren't counted, often outweigh it.", "The gradient at Pt1, Pt2 and Pt3 is what is left of large parts that cancel.", "At Al and Si, a coarser mesh of k-points may change the gradient by up to a quarter, or by 0.04 × 10²¹ V/m² where it is small.", "We haven't compared a gradient at Pt1, Pt2 and Pt3 with measurement, so the known error doesn't cover it."]}, "run_times": {"this_property": ["r²SCAN single point with electric field gradients (10 atoms, 2,700 k-points): 2.2 min on 4 vCPUs (Intel Xeon).", "r²SCAN single point with electric field gradients on a coarser k-mesh as a check (10 atoms, 1,600 k-points): 30 s on 4 vCPUs (Intel Xeon).", "r²SCAN single point (10 atoms, 675 k-points): 22 s on 4 vCPUs (AMD EPYC).", "Together these used 12 vCPU-minutes."]}}